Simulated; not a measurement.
{"film": "amorphous In–Zn oxide (In:Zn = 1:5)", "defect": "an oxygen vacancy", "method": "Plane-wave PAW DFT in VASP 6.6.1, with the potentials In_d, Ga_d_GW, Zn, O and H, at 450 eV, in a periodic amorphous cell of about 72 metal atoms, made self-consistent at the one k-point (¼, ¼, ¼). Each run begins with a rough one in PBEsol, which in a charged cell gives a BRMIX warning, as it starts from neutral atoms. Every run is a single point at a structure that r²SCAN relaxed in our DFT code, in a cell that a learned potential had quenched. A defect's structure is a minimum from a search about one site. It needn't be the lowest there, nor its charge the stable one. The cell has one defect for about 100 O, and a uniform background cancels any charge. Its O are matched to the perfect film's by the least movement, which also names any vacant site, and a distance from the defect is from the nearest of that site and its H. r²SCAN and LAK are meta-GGAs, and HSE06 is a screened hybrid. A shift is a core electron's binding energy, as XPS sees it, less its element's mean in the perfect cell. An initial-state shift has no hole, and is that of the depth of r²SCAN's 1s level, for the metals too. A shift with the hole comes from the cost in total energy of taking an electron from one atom's O 1s, In 3d, Ga 2p or Zn 2p shell and out of the cell, while the valence electrons relax, without spin, and the atoms and the other core electrons are held. That cost less the 1s level's depth is set against its mean over eight O, or two atoms of that metal, drawn at random from the perfect cell, and the difference is added to the initial-state shift. A defect's cell is aligned with the perfect one on the levels of the half of the atoms that lie furthest from the defect. The atoms described are any hydroxyl's O, the nearest metal to any H on metal and, where electrons are trapped, the nearby metal or pair of metals whose spheres gain most s electrons in r²SCAN. Beside an H, those must also match the metals that hold the electrons in our DFT code. If that leaves no O or no metal, the most changed one is added, which is that within 4 Å whose 1s level the defect moves most, up or down. In, Ga and Zn count as bonded to O within 2.65, 2.35 and 2.5 Å, and to H within 2.45, 2.2 and 2.25, and H to O within 1.3.", "film's_making": "The film is modelled by 6 cubic, periodic and stoichiometric cells of 150 atoms, with no surface and no hydrogen of their own. A learned potential cooled each from a melt, at 30 K/ps from 1,900 to 700 K, at no pressure. Most compositions were cooled more slowly, but those like this one then tend to crystallise. 2 more of this film's cells were dropped for beginning to crystallise. r²SCAN relaxed the cells to zero pressure, though a cube keeps a shear stress of about 1 GPa, and aged them: it put a vacancy (neutral, and +2) or a proton at each O, or a hydride beside each metal atom, relaxed, undid that and relaxed again, and kept any form that was over 0.04 eV lower with no O–O or metal–metal bond. A wider search can still find lower ones. A sputtered or ALD film isn't made so, and its structure may differ.", "known_errors": "An initial-state shift can have the wrong sign beside a defect: in our first 450 or so defects, r²SCAN's hole added 0.4 to 1.0 eV at a hydroxyl, and took 0.3 to 1.0 eV from a metal with trapped electrons, 0.2 ± 0.1 from a hydride's metal and 0.1 ± 0.2 from an O beside a vacancy. Beside a charged defect that was alone, with no free carriers, the shifts would be roughly 0.2 eV higher for each positive charge and lower for each negative one, which can be 100% of them, and that isn't added. The few drawn atoms leave the zero of the shifts with a hole unsure by about 0.04 eV, or 8% of a shift of 0.5 eV. In five defects' cells, a cutoff of 600 eV or four k-points moved r²SCAN's shifts by at most 0.01 eV, or 2% of their mean size. Between gases, such shifts were within about 5% of those of PySCF with all electrons, though each metal had only two or three gases. No larger cell was tried, and no second code has repeated a film.", "lab_check": "Against hydroxyls' measured O 1s shifts in eight crystalline hydroxides and oxyhydroxides, r²SCAN's were 14% (0.16 eV) off on average, mostly too small, which passes our bar of 25%. LAK's and HSE06's were 12% off. In amorphous InGaZnO₄, ZnGa₂O₄ and ZnAl₂O₄, seven separations of O 1s from a metal's line, less the same in that metal's own oxide, were 92% (0.23 eV) off in r²SCAN, which misses that bar, though the sources themselves scatter by 0.1 to 0.3 eV. The shifts of metal–metal bonds in GaSe and InSe had the right sign and were 33% too small, but are too few for a test. No shift at a vacancy or a hydride was checked.", "series": "XPS shifts: oxygen vacancies in amorphous In–Zn oxide (In:Zn = 1:5)", "cell": {"name": "cell 1, site 148", "atoms_with_no_defect": "In12 Zn60 O78", "side_Å": 12.31, "film's_density_g/cm³": 5.92}, "charge": "0", "metals_about_the_vacant_site_in_the_perfect_film": "Zn4", "atoms_within_4_Å_of_the_defect_or_described_below,_by_their_numbers_in_this_cell,_xyz_in_Å": "the vacant site: 0.00 0.00 0.00; Zn 14: 1.02 0.76 1.19; Zn 40: 1.48 -0.89 -0.71; Zn 57: -1.18 0.94 -1.40; O 109: -0.55 1.63 2.06; O 121: 0.59 1.93 -1.80; Zn 42: -2.39 -1.24 0.83; O 105: -2.81 0.42 -0.13; O 148: -1.25 -2.55 0.02; Zn 48: -0.82 -2.18 -1.81; Zn 44: -2.13 1.92 0.96; O 107: -1.58 -0.60 -2.58; O 111: 1.75 -0.33 2.66; O 95: 1.90 -2.57 0.30; O 114: 1.07 -2.20 -2.17; O 137: 2.67 2.05 0.80; Zn 27: 1.87 0.86 -2.83; O 108: 3.05 -0.08 -1.72; Zn 41: 0.29 -3.41 0.94; O 143: -2.35 -0.67 2.72; Zn 16: 2.85 -1.67 1.69; In 5: 1.68 3.32 -0.66; O 92: -1.65 3.61 -0.02; Zn 34: 0.53 -1.42 3.70", "about_this_form": ["In r²SCAN this form's highest filled level lies over the conduction edge or within 0.3 eV of it, so in a larger cell the band may take its electrons.", "The perfect film here is a lower form of the cell, to which the search for this defect led, though the drawn atoms are the first form's."], "atoms": [{"line": "O 1s of atom 105", "is": "the most changed O within 4 Å", "neighbours_(and_how_many_O_each_metal_has)": "Zn at 1.96 Å (4 O), Zn at 1.98 Å (4 O), Zn at 2.13 Å (4 O), In at 2.17 Å (5 O)", "from_the_defect_Å": 2.84, "in_the_perfect_film": "Zn at 1.96 Å (4 O), Zn at 1.99 Å (4 O), In at 2.12 Å (5 O), Zn at 2.19 Å (5 O)", "moved_from_there_Å": 0.12, "initial-state_shift_in_r²SCAN_eV": 0.41, "of_which_the_change_from_the_perfect_film_eV": 0.43, "shift_with_the_hole_eV": {"r²SCAN": 0.16, "LAK": 0.15, "HSE06": 0.17}}, {"line": "Zn 2p of atom 14", "is": "a metal with a share of the trapped electrons", "neighbours": "O at 1.98, 2.00 and 2.13 Å; nearest metal Zn at 2.56 Å", "from_the_defect_Å": 1.74, "in_the_perfect_film": "O at 1.96, 1.97, 1.99 and 2.03 Å; nearest metal Zn at 2.93 Å", "moved_from_there_Å": 0.28, "s_electrons_gained_in_r²SCAN": 0.06, "initial-state_shift_in_r²SCAN_eV": 0.53, "of_which_the_change_from_the_perfect_film_eV": 0.66, "shift_with_the_hole_eV": {"r²SCAN": -0.34, "LAK": -0.4, "HSE06": -0.5}}, {"line": "Zn 2p of atom 40", "is": "a metal with a share of the trapped electrons", "neighbours": "O at 2.00, 2.00 and 2.04 Å; nearest metal Zn at 2.56 Å", "from_the_defect_Å": 1.87, "in_the_perfect_film": "O at 1.95, 1.98, 1.98 and 2.00 Å; nearest metal Zn at 2.75 Å", "moved_from_there_Å": 0.16, "s_electrons_gained_in_r²SCAN": 0.06, "initial-state_shift_in_r²SCAN_eV": 0.58, "of_which_the_change_from_the_perfect_film_eV": 0.6, "shift_with_the_hole_eV": {"r²SCAN": -0.45, "LAK": -0.52, "HSE06": -0.65}}], "other_atoms_within_4_Å": {"columns": "the atom (and its neighbours), its distance from the defect in Å, its initial-state shift in r²SCAN, and the change in that from the perfect film, in eV", "rows": ["Zn 57 (4 O, was 5 O) 2.06 0.44 0.64", "O 109 (Zn4) 2.69 0.15 0.17", "O 121 (In2Zn2) 2.71 0.01 0.21", "Zn 42 (4 O) 2.82 0.23 0.29", "O 148 (InZn3) 2.84 -0.16 0.03", "Zn 48 (4 O) 2.95 -0.38 -0.04", "Zn 44 (4 O) 3.02 -0.18 0.15", "O 107 (Zn4) 3.09 -0.23 0.08", "O 111 (Zn4) 3.21 0.04 -0.05", "O 95 (Zn4) 3.21 -0.30 -0.04", "O 114 (Zn4) 3.27 -0.36 0.00", "O 137 (In2Zn2) 3.46 -0.01 -0.11", "Zn 27 (4 O) 3.50 0.01 0.00", "O 108 (Zn4) 3.51 -0.13 -0.20", "Zn 41 (5 O, was 4 O) 3.55 -0.18 -0.06", "O 143 (InZn3) 3.65 0.18 -0.07", "Zn 16 (4 O) 3.71 -0.43 -0.01", "In 5 (5 O) 3.78 -0.03 0.01", "O 92 (Zn4) 3.97 -0.32 0.03", "Zn 34 (4 O) 4.00 -0.12 -0.04"]}, "initial-state_shifts_in_r²SCAN_of_the_cell's_77_O": {"mean_change_from_the_perfect_film_of_the_12_within_4_Å_eV": 0.04, "greatest_eV": {"here": 1.02, "at_the_same_sites_in_the_perfect_film": 0.94}, "number_over_+0.8_eV": {"here": 1, "at_the_same_sites_in_the_perfect_film": 1}}, "mean_seconds_for_one_hole_on_16_vCPUs,_with_the_last_two_starting_from_r²SCAN's_orbitals": {"the start in PBEsol": 192, "r²SCAN": 282, "LAK": 398, "HSE06": 2080}, "run_times": ["r²SCAN ground state, with core levels and field gradients, in VASP, 2 runs (149 to 150 atoms): 448 to 460 s each on 16 vCPUs (Intel Xeon).", "single points with a core hole in r²SCAN, then LAK, then HSE06, in VASP, 3 runs (149 atoms): 2,058 to 3,727 s each on 16 vCPUs (AMD EPYC, Intel Xeon).", "LAK ground state, with core levels and field gradients, in VASP (149 atoms): 809 s on 16 vCPUs (AMD EPYC).", "HSE06 ground state, with core levels and field gradients, in VASP (149 atoms): 2,378 s on 16 vCPUs (AMD EPYC)."]}